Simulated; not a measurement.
{"formula": "ZnO", "space_group": "P6_3mc", "property": "large polarons", "method": {"name": "r²SCAN, by Fröhlich's model and Feynman's solution of it, from the band masses, the Born charges and the vibrations at Γ", "program": "dft", "known_error": "In our tests on six simple semiconductors and halides, the electrons' coupling lay within 20% of the value that follows from measurements in five (listed by Devreese, arXiv:cond-mat/0004497) and was half of it in CuCl (whose measured phonon we took from memory), and holes, edges of d or f bands and compounds of Pb, Bi or Po weren't tested."}, "notes": ["Masses are in electron masses, at the polar phonons' energy from each band edge, and α is the Fröhlich coupling. The model leaves out short-range forces, which can trap a carrier whatever its α.", "The remaining notes are on the crystal's structure and ground state.", "A crystal with this formula and space group has been made, but this one began from another, predicted structure, and needn't have the same arrangement of atoms.", "The gap of an oxide of Zn, Cd, In or tetravalent Sn in r²SCAN is often half the real one."], "caution": "Some of these results are doubtful; see the notes after them.", "values": {"electron_frohlich_coupling": 0.713, "electron_polaron_binding_meV": 50, "electron_polaron_mass_m_e": 0.22, "hole_frohlich_coupling": 2.11, "hole_polaron_binding_meV": 151, "hole_polaron_mass_m_e": 2.9, "mean_longitudinal_polar_phonon_meV": 70}, "structure": {"cell": {"a": 3.226, "c": 10.473}, "sites": [["Zn", "2a", 0, 0, 0], ["Zn", "2b", "1/3", "2/3", 0.2502], ["O", "2a", 0, 0, 0.1887], ["O", "2b", "1/3", "2/3", 0.4385]], "relaxed_in": "r²SCAN", "starting_structure": "a calculated one from the Open Quantum Materials Database"}, "ground_state": {"method": "r²SCAN", "program": "dft", "energy_above_hull_meV_per_atom": 0, "magnetic_order": "none"}, "notes_on_the_results": {"notes": ["ε∞ is 4.44 and ε₀ is 9.18, and 1/ε∞ − 1/ε₀, as a mean over directions, is 0.116. The longitudinal polar modes that screen most lie at about 70 meV.", "Electrons, at Γ: the conductivity mass is 0.19, and α uses ⟨√m⟩² = 0.19. Summed over the polar modes, α is 0.71, and with a mean phonon of 70 meV the length √(ħ/2mω) is 16.9 Å. The polaron is bound by 50.0 meV, and its mass is 0.22.", "Holes, at Γ: the conductivity mass is 1.9, and α uses ⟨√m⟩² = 1.7, over 2 bands. Summed over the polar modes, α is 2.11, and with a mean phonon of 70 meV the length √(ħ/2mω) is 5.7 Å. That is only a few atomic spacings, so the model's values are rough, and the carrier may well trap itself and hop. The polaron is bound by 151 meV, and its mass is 2.9. The bands' mixing, which is left out, would make the polaron heavier.", "With so narrow a calculated gap, ε∞ and a light band's mass can be far off, and the polarons' values with them."]}, "run_times": {"this_property": ["r²SCAN DFPT Γ-point phonons, permittivity and Born charges with their ground state (8 atoms, 300 k-points, 1,125-point k-mesh for the density and further k-points of its own for the field's response): 44 s on 16 vCPUs (AMD EPYC).", "r²SCAN single point with band energies (8 atoms, 147 k-points, bands at 42 k-points): 7 s on 4 vCPUs (AMD EPYC).", "Together these used 12 vCPU-minutes."]}}